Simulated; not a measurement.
{"guest": "As", "face": "CoSi₂(110)", "about": "As in place of Co, from the face inwards. That bears on whether it gathers at the face of a growing film of CoSi2, or is buried in it. The face was cut from the crystal with a = 5.35 Å, with Co and Si outermost.", "method": "Plane-wave PAW DFT in VASP 6.6.1, with its usual datasets at 450 eV. rev-vdW-DF2 made the structures, from the proposals of the learned potential PET-MAD. RPBE, BEEF-vdW and r²SCAN+rVV10 are single points on those, with all lengths scaled to each one's own lattice. The face is an ideal one, in a small cell with no other defect, and energies are electronic unless they say otherwise. The slab is Co24Si48, 9.5 Å thick with its lowest 24 atoms held, in a cell of 0.81 nm² by 23 Å. Its k-mesh is 2×2 shifted for structures and 4×4 shifted for energies, which are extrapolated from a Gaussian smearing of 0.2 eV, and have a dipole correction. The slab's runs have no spin, and each state was tested for a magnet from one start in rev-vdW-DF2. Against rev-vdW-DF2's, lengths are +0.7% in RPBE, +0.2% in BEEF-vdW, -0.7% in r²SCAN+rVV10. The guest is counted from AsH3 less 3/2 H2, in the gas, and the atom that it replaces from ferromagnetic solid Co, which needn't be in equilibrium with this compound.", "search": "One Co atom was replaced in each of 3 of its planes. At each site, PET-MAD relaxed 32 starts up to 1.5 Å off the site, and DFT the lowest one or two that stayed within 2.4 Å of it and left the other atoms on theirs. Any structure in which whole planes of the film had slid was set aside, even if lower, since these values are for the unfaulted film. The guest may be lower between the atoms, on top of the face, or where a neighbour has filled the site, none of which is sought here, and nor is any barrier.", "known_errors": ["Our check against measurements, mostly quoted ones, had only lone atoms in pure metals, with no halogen and only two on a lattice site. It added the interstitials' zero-point energies. For the deepest H's energy against the enthalpy of solution in the bulk, in 14 cases (H), rev-vdW-DF2 was off by a mean 0.11 eV (24% of their mean size), and by 21% in the changes between them, which met our mark. The first figure is 42% in RPBE, 52% in BEEF-vdW and 23% in r²SCAN+rVV10. For the face's state against the deepest, beside the enthalpy of segregation, in 15 cases (C, S, Si and H), rev-vdW-DF2 was off by a mean 0.29 eV (23% of their mean size), and by 56% in the changes between them, which missed our mark. The first figure is 25% in RPBE, 25% in BEEF-vdW and 30% in r²SCAN+rVV10. Those on a lattice site were off by 0.70 eV (50%) and 0.75 eV (79%), against measurements that we had marked beforehand as weak.", "In random samples, the differences between a case's states and tops moved by a mean 0.01 eV (1% of their mean size) and at most 0.10 eV, in 174 cases, with two more k-points each way in rev-vdW-DF2. Lone atoms' formation energies then moved by a mean 0.01 eV (1% of their mean size) and at most 0.14 eV, in 171 cases. The Bader charges' grid wasn't tested.", "Our DFT code, a second code with its own datasets, differed on the energies between states and tops by a mean 0.02 eV (1% of their mean size) and at most 0.14 eV, in 122 cases, and in r²SCAN+rVV10 by a mean 0.02 eV (1% of their mean size) and at most 0.15 eV, in 122 cases. It didn't repeat the formation energies.", "On lattice sites, a larger slab moved those differences in rev-vdW-DF2 by a mean 0.11 eV (13% of their mean size) and at most 0.53 eV, in 18 cases, and the formation energies by a mean 0.09 eV (5% of their mean size) and at most 0.59 eV, in 20 cases.", "Between the atoms, a larger slab moved those differences in rev-vdW-DF2 by a mean 0.08 eV (4% of their mean size) and at most 0.37 eV, in 9 cases, and the formation energies by a mean 0.05 eV (4% of their mean size) and at most 0.20 eV, in 9 cases.", "With three times the starts, on the same potential, 1 of 119 states and 1 of 15 tops were new or over 0.05 eV lower."], "sites": [{"site_under_the_outermost_atoms_Å": 0.0, "the_guest_lies": "in the site", "formation_energy_eV": {"rev-vdW-DF2": -0.62, "RPBE": -0.07, "BEEF-vdW": -0.42, "r²SCAN+rVV10": -0.66, "range": "0.59 eV, 133% of their mean size", "signs": "agree"}, "energy_over_that_at_3.8_Å_eV": {"rev-vdW-DF2": -2.2, "RPBE": -2.03, "BEEF-vdW": -2.13, "r²SCAN+rVV10": -2.29, "range": "0.26 eV, 12% of their mean size", "signs": "agree"}, "in_rev-vdW-DF2": {"move_off_the_site_Å": 0.45, "height_over_the_clean_face's_outermost_atoms_Å": 0.45, "nearest_neighbours_Å": {"Si": [2.65, 2.65, 2.66, 2.66, 2.67, 2.68]}, "bader_charge_e": -0.55, "largest_move_of_a_film_atom_Å": 0.36, "it_and_its_neighbours_Å": "As 0.00 0.00 0.45; Si 0.88 -2.48 0.11; Si -2.63 0.01 0.11; Si 2.63 0.00 0.11; Si -0.88 2.48 0.11; Si -0.76 -1.08 -1.87; Si 0.77 1.09 -1.87"}}, {"site_under_the_outermost_atoms_Å": 1.9, "the_guest_lies": "in the site", "formation_energy_eV": {"rev-vdW-DF2": 1.36, "RPBE": 1.87, "BEEF-vdW": 1.57, "r²SCAN+rVV10": 1.48, "range": "0.51 eV, 32% of their mean size", "signs": "agree"}, "energy_over_that_at_3.8_Å_eV": {"rev-vdW-DF2": -0.22, "RPBE": -0.1, "BEEF-vdW": -0.15, "r²SCAN+rVV10": -0.14, "range": "0.12 eV, 79% of their mean size", "signs": "agree"}, "in_rev-vdW-DF2": {"move_off_the_site_Å": 0.24, "height_over_the_clean_face's_outermost_atoms_Å": -1.69, "nearest_neighbours_Å": {"Si": [2.56, 2.56, 2.56, 2.56, 2.59, 2.59, 2.63, 2.63]}, "bader_charge_e": -0.92, "largest_move_of_a_film_atom_Å": 0.51, "it_and_its_neighbours_Å": "As 0.00 0.00 -1.69; Si -2.56 -0.01 -1.80; Si -0.85 2.42 -1.80; Si 0.85 -2.42 -1.80; Si 2.56 0.01 -1.80; Si 0.85 1.19 0.44; Si -0.84 -1.19 0.44; Si 0.82 1.16 -3.91; Si -0.82 -1.16 -3.91"}}, {"site_under_the_outermost_atoms_Å": 3.8, "the_guest_lies": "in the site", "formation_energy_eV": {"rev-vdW-DF2": 1.58, "RPBE": 1.97, "BEEF-vdW": 1.71, "r²SCAN+rVV10": 1.63, "range": "0.39 eV, 23% of their mean size", "signs": "agree"}, "in_rev-vdW-DF2": {"move_off_the_site_Å": 0.14, "height_over_the_clean_face's_outermost_atoms_Å": -3.65, "nearest_neighbours_Å": {"Si": [2.54, 2.54, 2.54, 2.54, 2.59, 2.59, 2.62, 2.62]}, "bader_charge_e": -0.96, "largest_move_of_a_film_atom_Å": 0.43, "it_and_its_neighbours_Å": "As 0.00 0.00 -3.65; Si 0.84 -2.40 -3.76; Si -0.84 2.40 -3.76; Si -2.54 -0.01 -3.76; Si 2.54 0.01 -3.76; Si -0.82 -1.16 -5.81; Si 0.82 1.16 -5.81; Si 0.83 1.18 -1.46; Si -0.83 -1.18 -1.46"}}], "doubts": ["Some of these results are doubtful; see the notes after them."], "notes_on_the_results": {"doubts": ["The state at 1.9 Å isn't the lowest that was found. A structure with one of the film's atoms moved by over 1.5 Å lies 0.55 eV lower, in rev-vdW-DF2 on the structures' mesh, and such structures weren't sought for themselves."]}, "run_times": ["rev-vdW-DF2 single points on a crystal at several volumes in VASP, 2 runs (2 to 3 atoms): 390 to 432 s each on 16 vCPUs (AMD EPYC).", "RPBE single points on a crystal at several volumes in VASP, 2 runs (2 to 3 atoms): 37 to 76 s each on 16 vCPUs (AMD EPYC).", "BEEF-vdW single points on a crystal at several volumes in VASP, 2 runs (2 to 3 atoms): 399 to 445 s each on 16 vCPUs (AMD EPYC).", "r²SCAN+rVV10 single points on a crystal at several volumes in VASP, 2 runs (2 to 3 atoms): 148 to 214 s each on 16 vCPUs (AMD EPYC).", "a search with the learned potential PET-MAD, 4 runs (72 atoms): 59 to 98 s each on 16 vCPUs (AMD EPYC, Intel Xeon).", "rev-vdW-DF2 relaxation of a slab in VASP, with the learned potential PET-MAD choosing the steps, 7 runs (72 atoms): 402 to 782 s each on 16 vCPUs (AMD EPYC, Intel Xeon).", "rev-vdW-DF2 single point on a slab in VASP, with Bader's charges by critic2, 4 runs (72 atoms): 351 to 645 s each on 16 vCPUs (AMD EPYC, Intel Xeon).", "RPBE, BEEF-vdW and r²SCAN+rVV10 single points on a slab in VASP, 4 runs (72 atoms): 2,186 to 3,476 s each on 16 vCPUs (AMD EPYC, Intel Xeon).", "rev-vdW-DF2 test for spin in VASP, 4 runs (72 atoms): 618 to 1,066 s each on 16 vCPUs (AMD EPYC, Intel Xeon).", "rev-vdW-DF2 relaxation of a molecule, and its single points in four functionals, in VASP, 2 runs (2 to 4 atoms): 132 to 254 s each on 16 vCPUs (AMD EPYC)."]}